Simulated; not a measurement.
{"formula": "NpCl6", "space_group": "R-3", "property": "refractive index and optical absorption", "method": {"name": "r²SCAN+rVV10 by independent particles, moved to HSE06's gap, without excitons, local fields, phonons or spin–orbit coupling", "program": "dft", "known_error": "We have no test on magnets, and in our tests on 54 other crystals with direct gaps over 1.2 eV, it missed the refractive index measured below the gap by 3% on average."}, "notes": ["In a magnet one shift for all transitions is crude, and those within an ion's own shell, which colour many such crystals, are missing. With Np, spin–orbit coupling could lower the edge by anything from almost nothing to about 1.2 eV, and no value from this spectrum is corrected for that. If p, d or f levels of Np form a band edge, spin–orbit coupling mixes them, which can brighten a weak or forbidden transition, though not one that parity forbids. r²SCAN+rVV10 misplaces the f levels of Np, so the transitions from or to them are unreliable.", "Spin–orbit coupling, which is left out, splits a partly filled f shell, and may change the gap and this spectrum markedly.", "The onsets share the error of HSE06's gap. We have no test on such magnets, and in our tests on four magnetic dioxides of actinides HSE06 missed the measured gap by 0.3 eV on average.", "The remaining notes are on the crystal's structure and ground state.", "A partly filled 5f shell has several states in r²SCAN, and a calculation can end in one that is up to 0.1 eV per atom above the lowest, with another gap and another ranking of the magnetic orders.", "The ground state's moments on neptunium are the spins alone, without the orbital moments that spin–orbit coupling brings. The real moments on neptunium, and their order, may be quite different, or they may vanish.", "r²SCAN puts the filled 5f levels of neptunium too high and the empty ones too low, so the real gap may be much wider than r²SCAN's, as it was by 1.5 to 2 eV in our tests of three dioxides.", "With spin–orbit coupling a gap in r²SCAN+rVV10 is usually too narrow, so it needn't be nearer the real one than the gap without.", "r²SCAN+rVV10 can choose the wrong magnetic order, or give one to a crystal that really has none."], "values": {"refractive_index_at_long_wavelengths": 2.14, "electronic_permittivity": 4.56, "refractive_index_at_589_nm": 2.38, "refractive_index_at_589_nm_by_polarisation": {"across c": 2.38, "along c": 2.39}, "birefringence_at_long_wavelengths": 0.013, "birefringence_at_589_nm": 0.014, "abbe_number": null, "onset_of_direct_absorption_at_1_per_μm_eV": 2.71, "onset_above_band_gap_eV": 0.04, "onset_of_direct_absorption_at_10_per_μm_eV": 2.74, "direct_absorption_at_589_nm_per_μm": 0, "efficiency_of_an_ideal_solar_cell_0.5_μm_thick_by_direct_absorption_percent": 8.5}, "structure": {"cell": {"a": 6.28, "c": 17.398}, "sites": [["Np", "3a", 0, 0, 0], ["Cl", "18f", 0.0184, 0.3476, 0.585]], "relaxed_in": "r²SCAN+rVV10", "starting_structure": "a calculated one, made by putting other elements into a structure from the Materials Project or the Crystallography Open Database and relaxing it with the learned potential PET-OMat"}, "ground_state": {"method": "r²SCAN+rVV10", "program": "dft", "energy_above_hull_meV_per_atom": 0, "magnetic_order": "antiferromagnetic"}, "notes_on_the_results": {"notes": ["Every transition is moved up by 0.79 eV, which makes the least direct gap 2.71 eV, as in HSE06. The band gap in HSE06 is 2.67 eV, and without phonons nothing is absorbed between the two.", "The transition across r²SCAN+rVV10's least direct gap is weak: its Kane energy 2|p|²/m is 0.16 eV, as a mean over polarisations (0.24 across c and 0.00 along c). That is summed over the 2 transitions within about 0.03 eV of the lowest. The first transition at that point whose mean Kane energy is 1 eV or more lies 2.39 eV higher. But absorption is strong just above that gap, so the transition across the least direct gap doesn't describe the edge.", "The polarisations' onsets lie close together: their spread, from where one reaches 1 per μm to where all do, is 0.02 eV.", "Up to 10 eV, the mean ε₂, smoothed by 0.1 eV, has 5 peaks, of which the lowest in energy and the most prominent are 6.8 at 2.9 eV, 3.9 at 3.9 eV, 5.1 at 5.5 eV and 3.2 at 8.3 eV.", "The mean index rises by 0.4124 from 656 to 486 nm, for an Abbe number of 3.4, which doesn't count, since the crystal absorbs at or near those wavelengths.", "Sunlight (AM1.5G) offers 4.3 mA/cm² above the band gap of 2.67 eV, of which a film 500 nm thick on a mirror, with no reflection at its front, absorbs 3.9. With only the radiative loss of a perfect absorber with that gap, a film's efficiency would be 8.5%."]}, "run_times": {"this_property": ["HSE06 single point with band energies (14 atoms, 25 k-points, bands at 7 k-points, spin-polarised): 9.3 min on 16 vCPUs (Intel Xeon).", "PBEsol+U single point, 2 runs (14 atoms, 16 k-points, spin-polarised): 10 to 12 s each on 4 vCPUs (Intel Xeon).", "PBEsol+U search for the lowest filling of the orbitals (14 atoms, 16 k-points, spin-polarised, light settings): 13 s on 4 vCPUs (Intel Xeon).", "HSE06 single point (14 atoms, 25 k-points, spin-polarised): 2.4 min on 16 vCPUs (Intel Xeon).", "r²SCAN+rVV10 single point with independent-particle optics, 2 runs (14 atoms, 108 k-points, spin-polarised): 59 s (1 k-point for the optics, 50 empty bands) and 9.8 min (95 empty bands, k·p interpolation between the k-points) on 16 vCPUs (Intel Xeon).", "Together these used 6.0 vCPU-hours."]}}